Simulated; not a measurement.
{"material": "amorphous SiO₂/largely crystalline HfO₂ with an oxide layer of 50% Be and 50% C, at 3.6×10¹⁴ cations/cm²", "family": "thinner and thicker dipole layers between amorphous silica and largely crystalline hafnia", "design": {"dopant": "Be", "codopant": "C", "share": 50, "cations": 4}, "added_cations_1e14_per_cm2": {"Be": 1.81, "C": 1.81}, "method": "Learned potentials made this structure. NEP89 quenched the two films, and PET-MAD relaxed them, and then, with every mass set to 25 u, melted the middle of the stack at 5000 K, held it at 3200 K for 4.5 ps, cooled it to 1400 K in 9 ps and then to 100 K, and relaxed it. r²SCAN at 500 eV (PAW, Γ point, dipole correction) then relaxed it for up to 12 steps, towards 0.12 eV/Å. Atoms tagged 0 stayed where the potentials put them, and those tagged 2 moved as one body. The undoped stacks' and crystalline oxides' values were calculated beforehand in the DFT code, with the same PAW files. A threshold shift is the vacuum step of a blank, which is the same stack with a layer of HfO₂, less this stack's. In trials with C alone, at eight cations a cell, no chain of bonds joined the silica to the hafnia in 12 of 16 cells. The shift of such a cell is that of two separate faces with the oxide between them, and not of a bonded gate stack. About half of the carbon was free CO₂. The blank's layer has as many cations as this one. What HSE06 adds to the blank is taken from a blank with eight. No cell was tested for whether bonds still join the silica to the hafnia.", "check_against_measurements": "At this dose the method failed its check. With La, Al and Y, mean shifts from the blank were 0.165 V off, where predicting no shift gives 0.166, though the three came out in the measured order. From the stack with no layer, which wasn't the check's zero, they were 0.05 V off. The measured values were interpolated or scaled from other doses, and the other elements and quantities are unchecked at this one. No measured shift was compared for Be. No measured shift was compared for C.", "limits": "There is no silicon channel, gate metal or fixed charge, and the layer was put at the interface by hand. The potentials have no explicit long-range electrostatics. PET-MAD's energies favour large dipoles more than r²SCAN's do, so it probably exaggerates differences between layers. The slab's free faces can set its gap. The melt's height is fixed by an assumed volume for each oxide, which the added thickness mostly repeats.", "note": "This is one small glass. Its step scatters from glass to glass by 0.6 to 1.2 V, depending on the layer, so only the mean of many is a prediction. A state's shares are as the DFT code divides it among the atoms, and another division would give other shares.", "zero_of_the_shifts": "The blank only adds HfO₂ to HfO₂, which should shift nothing, yet its vacuum step lies 0.21 ± 0.05 V from that of the stack with no layer, for an unknown cause. So the zero of these shifts is unsure by about that much, and those from the blank were mostly more negative than the measured ones. This layer's mean shift is negative from the blank and positive from the stack with no layer, so the calculation doesn't show which way it moves a threshold.", "threshold_shift_of_all_cells_V": {"mean": -0.078, "standard_error": 0.097, "cells": 120, "mean_from_the_stack_with_no_layer": 0.145}, "r2SCAN": {"vacuum_step_hafnia_less_silica_eV": -1.499, "slab_gap_eV": 3.618, "highest_filled_state_shares": {"Si": 0.01, "O": 0.95, "Hf": 0.04, "Be": 0.0, "C": 0.0}, "lowest_empty_state_shares": {"Si": 0.0, "O": 0.5, "Hf": 0.5, "Be": 0.0, "C": 0.0}, "threshold_shift_V": -0.669, "largest_force_left_eV_per_angstrom": 0.08, "dopants": {"Be": {"effective_coordination_number": 2.81, "oxygen_bond_angstrom": 1.529, "share_of_its_oxygens_on_Si": 1.0, "share_of_its_oxygens_on_Hf": 0.5}, "C": {"effective_coordination_number": 2.95, "oxygen_bond_angstrom": 1.277, "share_of_its_oxygens_on_Si": 0.33, "share_of_its_oxygens_on_Hf": 0.67}}, "Si_O_Si_bridges": 41, "oxygens_on_one_Si": 14, "O_O_bonds": 0}, "structure_from_the_learned_potentials": {"cell_angstrom": [10.5, 10.5, 28.0], "elements": "Si Si O O Si O Si O Si Si O O O O O O Si O O Si O O Si O O O O O Si O O O O Si O O Si Si O O Si O Si Si O O Si Si O O O O O O Si O O O O O O O Si O O Si O Si Si O O Si O O O O O O Hf O Hf O O O Hf O O O O O O O Hf O O Hf O O O Hf O Hf Hf Hf Hf O Hf O Hf Hf O Hf O O O O O Hf O O Hf Hf O O Hf Hf O O O O O O O O O Hf Hf O O O Hf O Hf Hf O O Be O C C O O Be O", "tags": "0101000011100001110111100100111111100110000111000101011000111001111011102221111221112111112212221111212212212112212121122121211112111222112111121111111111", "positions_angstrom": [[4.026, 0.804, 6.143], [8.783, 4.656, 10.409], [7.85, 9.579, 5.297], [7.098, 6.916, 12.538], [6.425, 9.243, 6.054], [7.815, 1.216, 8.51], [9.622, 6.257, 5.972], [5.628, 2.714, 8.79], [6.127, 7.933, 11.595], [2.345, 2.592, 10.706], [8.912, 9.256, 16.216], [0.784, 2.546, 5.452], [5.471, 4.987, 5.503], [0.204, 5.222, 5.271], [9.85, 6.064, 7.59], [6.123, 7.538, 10.017], [6.949, 2.152, 9.568], [2.141, 10.009, 9.661], [6.724, 6.075, 7.564], [6.544, 6.206, 9.182], [10.176, 4.472, 9.642], [3.658, 3.476, 10.313], [2.945, 5.573, 14.904], [9.876, 7.841, 5.625], [8.093, 5.905, 5.462], [6.627, 9.437, 11.557], [2.8, 4.302, 5.391], [1.184, 4.244, 7.464], [8.753, 6.662, 12.609], [6.35, 1.34, 10.815], [1.712, 6.04, 9.101], [1.935, 2.019, 9.235], [9.043, 5.199, 11.948], [4.624, 3.938, 9.105], [5.474, 5.144, 9.729], [3.598, 0.368, 7.676], [8.024, 10.09, 8.42], [1.673, 6.976, 10.418], [9.49, 5.754, 17.427], [4.524, 2.376, 5.987], [1.084, 0.961, 5.755], [5.212, 10.276, 5.67], [9.383, 9.387, 5.866], [9.817, 8.931, 10.719], [5.652, 4.885, 17.052], [5.403, 0.623, 13.212], [1.238, 4.073, 5.852], [2.177, 0.593, 8.465], [4.113, 4.438, 7.644], [8.075, 0.77, 12.689], [6.049, 7.687, 5.656], [4.787, 7.819, 12.507], [2.629, 0.649, 5.274], [8.574, 9.454, 9.817], [8.712, 1.65, 13.847], [6.734, 9.429, 7.656], [9.28, 9.691, 7.472], [1.032, 0.646, 7.343], [7.916, 3.303, 10.215], [1.434, 3.506, 11.626], [3.107, 7.652, 10.5], [10.432, 10.447, 5.173], [4.257, 4.004, 6.086], [0.143, 10.219, 11.321], [8.016, 5.9, 9.748], [1.774, 10.286, 11.23], [0.401, 7.961, 10.028], [0.467, 5.274, 8.484], [6.564, 0.429, 12.128], [9.279, 8.027, 11.95], [2.466, 1.202, 11.618], [6.55, 6.152, 5.969], [5.419, 9.82, 22.015], [7.885, 8.4, 20.672], [2.869, 9.943, 22.128], [2.232, 4.437, 13.899], [2.152, 6.908, 14.479], [0.233, 1.242, 20.201], [7.525, 4.84, 17.648], [10.392, 9.971, 22.171], [9.721, 1.397, 21.818], [8.03, 3.974, 15.851], [0.206, 8.231, 20.181], [6.618, 10.053, 18.404], [9.488, 4.734, 21.685], [1.475, 10.071, 18.436], [0.919, 8.158, 16.335], [7.427, 6.897, 16.198], [1.61, 3.021, 18.394], [0.196, 4.777, 19.928], [2.98, 6.601, 22.056], [7.909, 4.548, 20.501], [5.924, 1.532, 17.994], [0.484, 3.06, 21.964], [8.354, 6.426, 22.146], [6.64, 10.005, 20.445], [7.661, 2.912, 13.953], [6.634, 8.913, 14.281], [5.234, 5.036, 19.937], [1.624, 8.762, 14.389], [5.448, 1.344, 20.209], [5.798, 8.137, 17.88], [4.124, 8.283, 21.566], [1.814, 3.056, 20.439], [0.77, 4.767, 17.744], [2.637, 8.31, 20.152], [1.525, 10.006, 20.522], [9.334, 6.709, 14.146], [4.176, 1.097, 21.819], [2.661, 1.19, 17.786], [2.291, 9.186, 12.37], [9.546, 8.076, 21.723], [0.294, 6.486, 22.027], [0.265, 3.886, 16.029], [2.714, 4.848, 20.211], [2.68, 5.009, 16.48], [5.701, 1.787, 22.827], [4.112, 4.93, 18.124], [10.247, 9.822, 14.511], [8.571, 3.006, 22.527], [6.85, 6.375, 20.628], [9.399, 7.237, 16.032], [7.96, 0.916, 21.097], [7.224, 2.966, 18.295], [4.243, 4.984, 21.72], [5.168, 10.085, 14.909], [3.136, 9.679, 14.998], [2.08, 1.582, 15.959], [1.58, 6.529, 18.382], [3.4, 3.061, 21.889], [5.759, 1.006, 16.13], [5.353, 8.339, 19.916], [4.178, 2.607, 18.07], [5.472, 6.813, 22.002], [2.654, 1.192, 20.297], [1.607, 6.51, 20.458], [1.21, 2.859, 14.755], [5.094, 8.21, 16.032], [5.932, 4.339, 22.506], [3.866, 9.982, 17.754], [2.418, 8.39, 17.761], [4.063, 7.001, 18.076], [6.099, 7.015, 14.616], [6.761, 2.854, 21.587], [8.657, 0.709, 15.258], [1.388, 6.199, 11.81], [1.663, 4.817, 12.319], [6.949, 4.973, 14.175], [9.294, 10.069, 15.324], [7.534, 4.01, 14.683], [10.219, 2.133, 13.709], [7.035, 6.646, 18.642], [3.443, 8.133, 11.851], [4.485, 5.815, 14.654]]}, "structure_after_r2SCAN": {"cell_angstrom": [10.5, 10.5, 28.0], "elements": "Si Si O O Si O Si O Si Si O O O O O O Si O O Si O O Si O O O O O Si O O O O Si O O Si Si O O Si O Si Si O O Si Si O O O O O O Si O O O O O O O Si O O Si O Si Si O O Si O O O O O O Hf O Hf O O O Hf O O O O O O O Hf O O Hf O O O Hf O Hf Hf Hf Hf O Hf O Hf Hf O Hf O O O O O Hf O O Hf Hf O O Hf Hf O O O O O O O O O Hf Hf O O O Hf O Hf Hf O O Be O C C O O Be O", "tags": "0101000011100001110111100100111111100110000111000101011000111001111011102221111221112111112212221111212212212112212121122121211112111222112111121111111111", "positions_angstrom": [[4.026, 0.804, 6.143], [8.77, 4.7, 10.418], [7.85, 9.579, 5.297], [7.069, 7.077, 12.458], [6.425, 9.243, 6.054], [7.815, 1.216, 8.51], [9.622, 6.257, 5.972], [5.628, 2.714, 8.79], [6.034, 7.979, 11.496], [2.331, 2.601, 10.699], [8.614, 9.451, 16.201], [0.784, 2.546, 5.452], [5.471, 4.987, 5.503], [0.204, 5.222, 5.271], [9.85, 6.064, 7.59], [6.063, 7.553, 9.94], [6.958, 2.174, 9.555], [2.13, 10.014, 9.655], [6.724, 6.075, 7.564], [6.529, 6.209, 9.164], [10.188, 4.535, 9.687], [3.634, 3.497, 10.304], [2.714, 5.722, 14.809], [9.876, 7.841, 5.625], [8.093, 5.905, 5.462], [6.398, 9.515, 11.44], [2.8, 4.302, 5.391], [1.184, 4.244, 7.464], [8.689, 6.737, 12.588], [6.304, 1.432, 10.807], [1.72, 6.088, 9.019], [1.926, 2.017, 9.235], [8.987, 5.256, 11.965], [4.625, 3.936, 9.101], [5.485, 5.133, 9.735], [3.598, 0.368, 7.676], [8.024, 10.09, 8.42], [1.672, 7.036, 10.318], [9.14, 5.858, 17.314], [4.524, 2.376, 5.987], [1.084, 0.961, 5.755], [5.212, 10.276, 5.67], [9.383, 9.387, 5.866], [9.813, 8.959, 10.691], [5.348, 5.001, 16.935], [5.079, 0.698, 13.054], [1.238, 4.073, 5.852], [2.177, 0.593, 8.465], [4.113, 4.438, 7.644], [7.809, 0.767, 12.768], [6.049, 7.687, 5.656], [4.714, 7.763, 12.444], [2.629, 0.649, 5.274], [8.534, 9.451, 9.833], [8.444, 1.776, 13.809], [6.734, 9.429, 7.656], [9.28, 9.691, 7.472], [1.032, 0.646, 7.343], [7.93, 3.337, 10.179], [1.407, 3.506, 11.63], [3.104, 7.706, 10.428], [10.432, 10.447, 5.173], [4.257, 4.004, 6.086], [0.118, 10.259, 11.301], [7.999, 5.945, 9.76], [1.752, 10.311, 11.206], [0.384, 8.014, 9.954], [0.467, 5.274, 8.484], [6.344, 0.475, 12.094], [9.355, 8.063, 11.963], [2.437, 1.218, 11.618], [6.55, 6.152, 5.969], [5.035, 9.961, 21.839], [7.501, 8.542, 20.497], [2.486, 10.085, 21.953], [2.074, 4.583, 13.789], [1.94, 7.061, 14.383], [-0.151, 1.386, 20.028], [7.201, 4.921, 17.566], [10.009, 10.113, 21.996], [9.337, 1.538, 21.643], [7.695, 4.092, 15.759], [-0.184, 8.364, 20.004], [6.251, 10.185, 18.232], [9.104, 4.876, 21.51], [1.117, 10.199, 18.259], [0.587, 8.262, 16.201], [7.101, 7.128, 16.076], [1.216, 3.15, 18.218], [-0.177, 4.918, 19.771], [2.597, 6.742, 21.88], [7.525, 4.69, 20.326], [5.546, 1.652, 17.828], [0.101, 3.201, 21.789], [7.97, 6.568, 21.97], [6.257, 10.146, 20.27], [7.386, 3.038, 13.846], [6.323, 9.11, 14.196], [4.873, 5.157, 19.78], [1.277, 8.869, 14.266], [5.065, 1.486, 20.034], [5.48, 8.256, 17.697], [3.74, 8.424, 21.391], [1.43, 3.197, 20.264], [0.447, 4.906, 17.542], [2.253, 8.452, 19.977], [1.142, 10.148, 20.346], [9.169, 6.804, 14.15], [3.792, 1.238, 21.644], [2.277, 1.341, 17.612], [2.231, 9.184, 12.321], [9.162, 8.217, 21.548], [-0.09, 6.628, 21.852], [0.006, 4.098, 15.78], [2.331, 4.99, 20.036], [2.385, 5.157, 16.358], [5.318, 1.928, 22.651], [3.787, 5.044, 17.966], [9.93, 9.96, 14.463], [8.188, 3.148, 22.352], [6.466, 6.516, 20.453], [9.079, 7.406, 16.0], [7.576, 1.058, 20.922], [6.872, 3.047, 18.198], [3.86, 5.125, 21.545], [4.799, 10.238, 14.786], [2.732, 9.818, 14.947], [1.757, 1.78, 15.775], [1.226, 6.674, 18.206], [3.016, 3.202, 21.714], [5.415, 1.184, 15.949], [4.979, 8.471, 19.739], [3.809, 2.749, 17.909], [5.089, 6.954, 21.827], [2.27, 1.334, 20.122], [1.224, 6.652, 20.282], [0.943, 3.029, 14.523], [4.735, 8.358, 15.867], [5.548, 4.481, 22.331], [3.521, 10.179, 17.597], [2.111, 8.536, 17.591], [3.736, 7.133, 17.909], [5.824, 7.179, 14.452], [6.378, 2.995, 21.412], [8.466, 0.941, 15.282], [1.378, 6.243, 11.694], [1.629, 4.875, 12.222], [6.712, 5.123, 14.044], [9.022, 10.253, 15.315], [7.25, 4.142, 14.569], [9.925, 2.276, 13.543], [6.694, 6.765, 18.485], [3.356, 8.123, 11.82], [4.259, 5.938, 14.596]]}, "run_times": ["melt and quench of 2 cells with the learned potential PET-MAD, 64 runs (154 atoms): 2,190 to 4,213 s each on 4 vCPUs (AMD EPYC, Intel Xeon).", "r²SCAN relaxation, 121 runs (154 atoms): 111 to 4,008 s each on 16 vCPUs (AMD EPYC, Intel Xeon).", "HSE06 single point, 4 runs (154 atoms): 328 to 388 s each on 16 vCPUs (AMD EPYC)."]}